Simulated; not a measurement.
{"formula": "Zn3MoN4", "space_group": "Pmn2_1", "property": "Pockels effect", "method": {"name": "r²SCAN perturbation theory for χ⁽²⁾, the Raman tensors, the Born charges and the vibrations at Γ, in a clamped cell at 0 K and at low optical frequency", "program": "The DFT code, with our own scripts for combining those by Veithen, Gonze and Ghosez's formula", "known_error": "In our tests on ten bulk crystals with gaps over 1.5 eV in r²SCAN, a main entry was typically 16% from the measured one and 0.6 to 1.3 times it, but three or four times off against films of AlN and GaN, and other entries were rougher."}, "notes": ["r is in Voigt's notation, with x, y and z along a, b and c. Symmetry gives the entries that aren't listed, and all change sign in the inverted crystal.", "Each largest value is over all polarisations of the light and directions of the field. The field's sense, which isn't given, is the one that makes r positive, and its parts' signs follow that.", "A field E changes the refractive index n by −n³rE/2.", "A direction in square brackets is a lattice vector's.", "The remaining notes are on the crystal's structure and ground state.", "The gap in r²SCAN is typically 20 to 30% too narrow, by our tests."], "values": {"largest_r_pm_per_V": 1.95, "largest_n3r_pm_per_V": 38.0, "largest_n3r_over_the_permittivity_along_the_field_pm_per_V": 2.75, "of_the_largest_r": {"light_polarised": "along [101]", "field": "at θ = 78° from z and φ = 0° from x", "electrons_part_pm_per_V": 1.27, "ions_part_pm_per_V": 0.68, "clamped_permittivity_along_the_field": 13.7, "vibrations_that_give_most": [{"frequency_cm-1": 238, "part_pm_per_V": 0.28, "kinetic_energy": "57% on Zn and 34% on Mo"}, {"frequency_cm-1": 665, "part_pm_per_V": 0.15, "kinetic_energy": "82% on N and 18% on Mo"}, {"frequency_cm-1": 525, "part_pm_per_V": 0.09, "kinetic_energy": "96% on N"}]}, "of_the_largest_n3r": {"light_polarised": "along c", "field": "along c", "refractive_index": 2.714, "r_pm_per_V": 1.9, "electrons_part_pm_per_V": 1.87, "ions_part_pm_per_V": 0.03, "vibrations_that_give_most": [{"frequency_cm-1": 702, "part_pm_per_V": -0.28, "kinetic_energy": "85% on N and 15% on Mo"}, {"frequency_cm-1": 220, "part_pm_per_V": 0.27, "kinetic_energy": "51% on Zn, 39% on Mo and 10% on N"}]}, "of_the_largest_n3r_over_the_permittivity": {"light_polarised": "at θ = 41° from z and φ = 0° from x", "field": "at θ = 84° from z and φ = 180° from x", "refractive_index": 2.684, "r_pm_per_V": 1.94, "electrons_part_pm_per_V": 1.34, "ions_part_pm_per_V": 0.61, "clamped_permittivity_along_the_field": 13.7, "vibrations_that_give_most": [{"frequency_cm-1": 238, "part_pm_per_V": 0.29, "kinetic_energy": "57% on Zn and 34% on Mo"}, {"frequency_cm-1": 665, "part_pm_per_V": 0.15, "kinetic_energy": "82% on N and 18% on Mo"}]}, "r_pm_per_V": {"r51": -1.95, "r13": -1.94, "r33": 1.9, "r23": -1.67, "r42": -1.46}, "electrons_parts_pm_per_V": {"r51": -1.31, "r13": -1.38, "r33": 1.87, "r23": -1.43, "r42": -1.31}, "ions_parts_pm_per_V": {"r51": -0.64, "r13": -0.57, "r33": 0.03, "r23": -0.24, "r42": -0.15}, "refractive_indices_for_light_polarised": {"along a": 2.646, "along b": 2.603, "along c": 2.714}}, "structure": {"cell": {"a": 6.499, "b": 5.623, "c": 5.296}, "sites": [["Zn", "2a", 0, 0.1669, 0], ["Zn", "4b", 0.2486, 0.3323, 0.4989], ["Mo", "2a", 0, 0.8299, 0.5], ["N", "2a", 0, 0.1429, 0.6162], ["N", "2a", 0, 0.8289, 0.1504], ["N", "4b", 0.2368, 0.6735, 0.6157]], "relaxed_in": "r²SCAN", "starting_structure": "a calculated one from the Materials Project"}, "ground_state": {"method": "r²SCAN", "program": "dft", "energy_above_hull_meV_per_atom": 0, "magnetic_order": "none"}, "notes_on_the_results": {"notes": ["The electrons' response keeps r²SCAN's own gap, which is about 2.5 eV on its k-mesh, though a mesh can miss the band edges. The cell is clamped, as above its acoustic resonances, so the part that a piezoelectric strain adds is left out."]}, "run_times": {"this_property": ["r²SCAN DFPT Raman tensors and χ⁽²⁾ with their ground state (16 atoms, 80 k-points, 6×6×6 k-mesh for the field's response in a reduced basis): 16 min on 16 vCPUs (Intel Xeon).", "r²SCAN DFPT Γ-point phonons, permittivity and Born charges with their ground state (16 atoms, 96 k-points, 384-point k-mesh for the field's response in a reduced basis): 17 min on 16 vCPUs (Intel Xeon).", "Together these used 8.6 vCPU-hours."]}}